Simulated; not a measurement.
{"material": "Pd₂Ga on InAlP₂(001)", "family": "metallic compounds on III–V and II–VI semiconductors", "design": {"semiconductor": "InAlP2", "face": "(001)", "contact": "Pd2Ga"}, "name": "Pd₂Ga on InAlP₂(001)", "semiconductor": "InAlP2", "semiconductor_face": "(001)", "contact": "Pd2Ga", "contact_structure": "relaxed from COD 8102983", "contact_space_group": "Pnma", "spin": "none, so any magnetic order is left out", "terminating_element": null, "segregated_element": null, "method": "Periodic cells of alternating semiconductor and contact, each with two interfaces and its own orientation of the contact, which takes the strain. The learned potential PET-MAD chose each cell's endings and arrangement. Our DFT code then relaxed all but the semiconductor's middle in r²SCAN (PAW, 480 eV). A barrier joins r²SCAN's Fermi level to the bulk's HSE06 band edges through the electrostatic potential in that middle, with spin–orbit coupling in the valence edge. It and the interface energy are means of the cell's two interfaces. The interface energy is against the bulk semiconductor and the strained contact, whose strain energy is the learned potential's, at the chemical potentials given, which are in the middle of any range that is left free, and against the pure element for any added atoms. That with no reservoir has each cell at the potentials that favour it least, of those that the two crystals allow with the difference between the two mixed elements held as given. A relaxation has settled once its forces are under 0.12 eV/Å and the next step promises under 0.03 eV, or once they are under 0.35 eV/Å and two steps have gained under 0.03 eV.", "check_against_measurements": {"summary": "This method failed its comparison with measurements on such contacts. Against 47 published barriers of cleanly laid contacts on III–V crystals, nearly all pure metals and two on an antimony-covered face, it was 0.30 eV off (root mean square), and 0.19 eV too low on average. The difference between two contacts on one crystal was 0.22 eV off, which is worse than the 0.17 eV of predicting none, though the difference between two semiconductors under one metal did beat that. These compounds, the ordered alloys and interface energies are unchecked. So these values are this method's, and aren't known to be a real contact's.", "properties": {}}, "notes": ["every interface is clean and at 0 K; the search lets the outer 3 to 4 Å of each crystal mix, which for a reactive metal can take up most or all of the contact, as that may be only 11 Å thick", "the search is short and can miss the lowest arrangement, and the barriers have no image lowering or band bending", "the k-mesh is shifted to leave out the zone's centre, so states at a band's very edge aren't sampled; a negative barrier means that the Fermi level lies in the band, and its size is rough", "VASP supplied the band edges' small steps from the k-mesh to the true extrema, and the spin–orbit shift", "the two mixed elements' chemical potentials differ as the energies of formation of InP and AlP do, or as nearly as the contact allows", "InAlP₂ is an ordered crystal, which stands for the alloy with equal parts"], "caution": "Some of these results are doubtful; see the notes after them.", "electron_barrier_eV": 1.31, "hole_barrier_eV": 0.92, "hse06_band_gap_eV": 2.23, "interface_energy_J_per_m2": 0.75, "interface_energy_with_no_reservoir_J_per_m2": 1.13, "values_are": "means over the cells", "cells_without_a_result": 0, "barrier_standard_error_eV": 0.08, "barrier_standard_error_is": "from the 0.14 eV by which such a contact's cells usually scatter", "chemical_potentials_against_the_elements_eV": {"In": -0.36, "Al": -1.1, "P": -0.36, "Pd": -0.49, "Ga": -0.98}, "cells": [{"contact_face": "(100)", "contact_strains_percent": [2.9, -1.0], "area_angstrom2": 64.4, "formula": "Al14Ga16In16P31Pd37", "electron_barrier_eV": 1.26, "hole_barrier_eV": 0.97, "interface_energy_J_per_m2": 0.75, "k_mesh": [4, 4, 1], "largest_force_eV_per_angstrom": 0.064, "relaxation_settled": true, "thickest_mixed_layer_angstrom": 0.4, "contact_atoms": 53, "contact_atoms_over_3.6_angstrom_from_the_semiconductors": 27, "structure_from_the_learned_potential": {"lattice_angstrom": [[8.024, 0.0, 0.0], [0.0, 8.024, 0.0], [-3.21, 1.986, 33.691]], "species": ["Pd", "Pd", "Pd", "Pd", "Ga", "Pd", "Pd", "Ga", "Ga", "Ga", "Pd", "Pd", "Pd", "Pd", "Pd", "Pd", "P", "P", "P", "Pd", "In", "In", "In", "In", "P", "P", "P", "P", "Al", "Al", "Al", "Al", "P", "P", "P", "P", "In", "In", "In", "In", "P", "P", "P", "P", "Al", "Al", "Al", "Al", "P", "P", "P", "P", "In", "In", "In", "In", "P", "P", "P", "P", "Al", "Al", "Al", "Al", "P", "P", "P", "P", "In", "In", "In", "In", "P", "P", "P", "P", "Al", "Al", "Pd", "Pd", "Pd", "Pd", "Pd", "Pd", "Ga", "Ga", "Ga", "Ga", "Pd", "Pd", "Pd", "Pd", "Pd", "Pd", "Pd", "Pd", "Ga", "Ga", "Ga", "Ga", "Pd", "Pd", "Pd", "Pd", "Pd", "Pd", "Pd", "Pd", "Ga", "Ga", "Ga", "Ga", "Pd", "Pd"], "cartesian_positions_angstrom": [[6.984, 2.083, -15.107], [6.974, 5.952, -15.106], [2.324, 8.013, -14.64], [2.291, 4.045, -14.603], [7.788, 8.023, -13.998], [5.175, 8.029, -13.986], [5.187, 3.982, -13.896], [7.861, 4.036, -13.755], [3.699, 1.987, -13.343], [3.678, 6.041, -13.335], [1.172, 1.98, -12.973], [1.138, 6.103, -12.88], [6.237, 6.086, -12.315], [6.391, 1.849, -12.278], [3.081, 4.007, -11.87], [2.88, 0.043, -11.772], [0.495, 0.069, -11.601], [5.5, 3.965, -11.441], [5.168, 8.021, -11.354], [0.03, 4.012, -11.25], [2.03, 5.825, -10.125], [2.025, 2.21, -10.115], [6.018, 6.088, -9.643], [6.008, 1.926, -9.62], [0.123, 6.027, -8.323], [0.119, 2.018, -8.312], [3.907, 6.006, -8.282], [3.898, 2.023, -8.269], [0.046, 0.008, -7.008], [3.977, 8.024, -7.005], [0.022, 4.024, -7.006], [3.992, 4.018, -6.981], [6.025, -0.0, -5.735], [6.026, 4.013, -5.712], [2.01, -0.001, -5.668], [2.0, 4.013, -5.672], [6.018, 6.018, -4.14], [6.018, 2.006, -4.14], [2.006, 6.018, -4.14], [2.006, 2.006, -4.14], [0.0, 6.018, -2.588], [0.0, 2.006, -2.588], [4.012, 6.018, -2.588], [4.012, 2.006, -2.588], [0.0, 0.0, -1.294], [8.024, 4.012, -1.294], [4.012, 8.024, -1.294], [4.012, 4.012, -1.294], [6.018, 0.0, 0.0], [6.018, 4.012, 0.0], [2.006, 0.0, 0.0], [2.006, 4.012, 0.0], [6.018, 6.018, 1.552], [6.018, 2.006, 1.552], [2.006, 6.018, 1.552], [2.006, 2.006, 1.552], [0.0, 6.018, 3.104], [0.0, 2.006, 3.104], [4.012, 6.018, 3.104], [4.012, 2.006, 3.104], [0.0, 0.0, 4.398], [8.024, 4.012, 4.398], [4.012, 8.024, 4.398], [4.012, 4.012, 4.398], [5.994, -0.005, 5.715], [5.994, 4.007, 5.715], [2.025, -0.01, 5.665], [2.025, 4.002, 5.665], [2.144, 6.007, 7.218], [2.144, 1.995, 7.218], [5.884, 6.013, 7.307], [5.884, 2.001, 7.307], [0.024, 1.995, 8.633], [0.023, 6.007, 8.633], [3.961, 6.009, 9.043], [3.962, 1.998, 9.043], [0.849, 4.003, 9.794], [0.849, 8.014, 9.794], [3.308, 4.003, 10.214], [3.308, 8.014, 10.214], [7.831, 1.997, 10.96], [7.83, 6.008, 10.96], [4.997, 1.997, 11.366], [4.997, 6.009, 11.368], [2.429, 6.01, 11.762], [2.428, 1.998, 11.76], [6.386, 8.016, 12.083], [6.385, 4.003, 12.084], [1.033, 8.014, 12.453], [1.033, 4.003, 12.453], [3.851, 4.001, 13.063], [3.85, 8.016, 13.063], [7.11, 6.008, 13.558], [7.111, 1.999, 13.556], [1.98, 6.006, 14.294], [1.976, 1.994, 14.29], [4.6, 6.008, 14.406], [4.592, 1.999, 14.42], [0.548, 4.002, 14.972], [0.55, 8.014, 14.973], [5.984, 3.996, 15.175], [5.983, 8.02, 15.163], [3.144, 3.996, 15.824], [3.145, 8.014, 15.824], [7.762, 6.006, 16.31], [7.754, 1.994, 16.311], [4.926, 6.004, 16.95], [4.907, 1.996, 17.005], [2.332, 6.003, 17.172], [2.31, 1.993, 17.148], [6.33, 4.012, 17.712], [6.324, 8.004, 17.684], [0.921, 4.005, 17.86], [0.924, 7.998, 17.864]]}, "structure_relaxed_in_r2scan": {"lattice_angstrom": [[8.024, 0.0, 0.0], [0.0, 8.024, 0.0], [-3.181, 1.993, 33.729]], "species": ["Pd", "Pd", "Pd", "Pd", "Ga", "Pd", "Pd", "Ga", "Ga", "Ga", "Pd", "Pd", "Pd", "Pd", "Pd", "Pd", "P", "P", "P", "Pd", "In", "In", "In", "In", "P", "P", "P", "P", "Al", "Al", "Al", "Al", "P", "P", "P", "P", "In", "In", "In", "In", "P", "P", "P", "P", "Al", "Al", "Al", "Al", "P", "P", "P", "P", "In", "In", "In", "In", "P", "P", "P", "P", "Al", "Al", "Al", "Al", "P", "P", "P", "P", "In", "In", "In", "In", "P", "P", "P", "P", "Al", "Al", "Pd", "Pd", "Pd", "Pd", "Pd", "Pd", "Ga", "Ga", "Ga", "Ga", "Pd", "Pd", "Pd", "Pd", "Pd", "Pd", "Pd", "Pd", "Ga", "Ga", "Ga", "Ga", "Pd", "Pd", "Pd", "Pd", "Pd", "Pd", "Pd", "Pd", "Ga", "Ga", "Ga", "Ga", "Pd", "Pd"], "cartesian_positions_angstrom": [[6.974, 2.101, -15.106], [6.974, 5.93, -15.109], [2.235, 8.028, -14.637], [2.208, 4.017, -14.628], [7.733, 8.027, -13.976], [5.13, 8.024, -14.032], [5.1, 4.013, -13.913], [7.808, 4.016, -13.714], [3.624, 1.972, -13.406], [3.623, 6.053, -13.408], [1.118, 1.99, -12.85], [1.116, 6.049, -12.857], [6.222, 6.11, -12.337], [6.22, 1.918, -12.341], [3.067, 4.018, -11.881], [2.853, -0.008, -11.765], [0.5, 0.009, -11.613], [5.517, 4.013, -11.46], [5.158, 8.025, -11.322], [-0.03, 4.021, -11.186], [2.084, 5.856, -10.104], [2.08, 2.174, -10.107], [6.049, 6.112, -9.653], [6.042, 1.916, -9.653], [0.152, 6.022, -8.33], [0.149, 2.009, -8.332], [3.945, 6.0, -8.279], [3.939, 2.028, -8.279], [0.069, 0.003, -7.002], [4.009, 8.024, -7.004], [0.035, 4.015, -7.01], [4.018, 4.014, -6.973], [6.046, 0.001, -5.727], [6.044, 4.012, -5.707], [2.035, 0.001, -5.673], [2.014, 4.012, -5.677], [6.018, 6.018, -4.14], [6.018, 2.006, -4.14], [2.006, 6.018, -4.14], [2.006, 2.006, -4.14], [0.0, 6.018, -2.588], [0.0, 2.006, -2.588], [4.012, 6.018, -2.588], [4.012, 2.006, -2.588], [0.0, 0.0, -1.294], [8.024, 4.012, -1.294], [4.012, 8.024, -1.294], [4.012, 4.012, -1.294], [6.018, 0.0, 0.0], [6.018, 4.012, 0.0], [2.006, 0.0, 0.0], [2.006, 4.012, 0.0], [6.018, 6.018, 1.552], [6.018, 2.006, 1.552], [2.006, 6.018, 1.552], [2.006, 2.006, 1.552], [0.0, 6.018, 3.104], [0.0, 2.006, 3.104], [4.012, 6.018, 3.104], [4.012, 2.006, 3.104], [0.0, 0.0, 4.398], [8.024, 4.012, 4.398], [4.012, 8.024, 4.398], [4.012, 4.012, 4.398], [5.991, -0.004, 5.722], [5.991, 4.01, 5.722], [2.031, -0.005, 5.68], [2.031, 4.009, 5.681], [2.152, 6.014, 7.227], [2.148, 2.002, 7.224], [5.863, 6.014, 7.302], [5.864, 2.002, 7.298], [0.014, 1.998, 8.626], [0.015, 6.009, 8.629], [3.966, 6.009, 9.053], [3.965, 1.997, 9.048], [0.799, 4.002, 9.783], [0.797, 8.017, 9.782], [3.249, 4.002, 10.214], [3.246, 8.016, 10.213], [7.844, 1.997, 10.987], [7.843, 6.009, 10.988], [5.014, 1.996, 11.303], [5.012, 6.01, 11.31], [2.477, 6.008, 11.761], [2.475, 1.998, 11.761], [6.424, 8.013, 12.072], [6.421, 4.003, 12.066], [1.073, 8.015, 12.434], [1.07, 4.003, 12.436], [3.937, 3.989, 13.067], [3.937, 8.024, 13.068], [7.053, 6.004, 13.569], [7.051, 1.997, 13.57], [1.947, 6.007, 14.258], [1.934, 1.995, 14.258], [4.544, 6.005, 14.456], [4.531, 1.996, 14.502], [0.519, 4.004, 14.942], [0.517, 8.01, 14.939], [5.972, 3.991, 15.211], [5.97, 8.022, 15.206], [3.087, 3.997, 15.829], [3.086, 8.015, 15.827], [7.79, 6.008, 16.326], [7.782, 1.993, 16.338], [4.938, 6.007, 16.956], [4.905, 1.994, 17.047], [2.349, 6.007, 17.199], [2.31, 1.995, 17.162], [6.348, 4.01, 17.686], [6.351, 8.006, 17.683], [0.938, 4.015, 17.876], [0.942, 7.996, 17.876]]}}, {"contact_face": "(001)", "contact_strains_percent": [2.4, -6.7], "area_angstrom2": 64.4, "formula": "Al16Ga21In20P35Pd49", "electron_barrier_eV": 1.38, "hole_barrier_eV": 0.85, "interface_energy_J_per_m2": 0.7, "k_mesh": [6, 2, 1], "largest_force_eV_per_angstrom": 0.087, "relaxation_settled": true, "thickest_mixed_layer_angstrom": 1.7, "contact_atoms": 70, "contact_atoms_over_3.6_angstrom_from_the_semiconductors": 45, "structure_from_the_learned_potential": {"lattice_angstrom": [[4.012, 4.012, 0.0], [-8.024, 8.024, 0.0], [2.727, -4.452, 41.343]], "species": ["Pd", "Pd", "Pd", "Pd", "Pd", "Pd", "Ga", "Ga", "Ga", "Pd", "Pd", "Pd", "Pd", "Pd", "P", "P", "Pd", "In", "In", "In", "In", "P", "P", "P", "P", "Al", "Al", "Al", "Al", "P", "P", "P", "P", "In", "In", "In", "In", "P", "P", "P", "P", "Al", "Al", "Al", "Al", "P", "P", "P", "P", "In", "In", "In", "In", "P", "P", "P", "P", "Al", "Al", "Al", "Al", "P", "P", "P", "P", "In", "In", "In", "In", "P", "P", "P", "P", "Al", "Al", "Al", "Al", "P", "P", "P", "P", "Pd", "In", "In", "In", "In", "P", "Pd", "Pd", "Pd", "Pd", "Pd", "Pd", "Ga", "Ga", "Ga", "Pd", "Pd", "Pd", "Pd", "Pd", "Pd", "Ga", "Ga", "Ga", "Pd", "Pd", "Pd", "Pd", "Pd", "Pd", "Ga", "Ga", "Ga", "Pd", "Pd", "Pd", "Pd", "Pd", "Pd", "Ga", "Ga", "Ga", "Pd", "Pd", "Pd", "Pd", "Pd", "Pd", "Ga", "Ga", "Ga", "Pd", "Pd", "Pd", "Pd", "Pd", "Pd", "Ga", "Ga", "Ga"], "cartesian_positions_angstrom": [[-1.958, 2.479, -14.584], [-4.684, 5.077, -14.426], [-7.401, 7.78, -14.416], [0.069, 4.474, -14.024], [-5.442, 9.909, -13.666], [-2.552, 7.05, -13.608], [-4.989, 7.445, -13.066], [-2.22, 4.571, -13.016], [0.128, 2.219, -12.973], [-2.875, 9.601, -12.516], [0.138, 6.767, -12.49], [2.262, 4.661, -12.417], [-6.919, 8.281, -11.702], [-4.111, 5.509, -11.678], [-4.752, 10.81, -11.64], [-1.719, 7.804, -11.51], [-0.418, 4.159, -11.284], [-2.101, 2.251, -10.244], [-6.072, 6.483, -9.832], [-2.021, 5.834, -9.816], [-6.019, 9.737, -9.644], [-0.144, 2.041, -8.358], [0.089, 6.012, -8.367], [-4.044, 6.035, -8.274], [-3.961, 10.014, -8.186], [0.006, 4.02, -7.035], [-0.0, 8.003, -7.028], [-0.044, 0.047, -6.993], [-3.966, 8.014, -6.931], [-1.962, 8.01, -5.67], [-6.027, 8.032, -5.703], [1.982, 4.011, -5.688], [-2.002, 4.023, -5.72], [-2.006, 6.018, -4.14], [-2.006, 10.03, -4.14], [2.006, 2.006, -4.14], [2.006, 6.018, -4.14], [0.0, 6.018, -2.588], [-4.012, 6.018, -2.588], [-4.012, 10.03, -2.588], [0.0, 2.006, -2.588], [0.0, 8.024, -1.294], [-4.012, 8.024, -1.294], [0.0, 0.0, -1.294], [0.0, 4.012, -1.294], [-2.006, 8.024, 0.0], [-6.018, 8.024, 0.0], [2.006, 4.012, 0.0], [-2.006, 4.012, 0.0], [-2.006, 6.018, 1.552], [-2.006, 10.03, 1.552], [2.006, 2.006, 1.552], [2.006, 6.018, 1.552], [0.0, 6.018, 3.104], [-4.012, 6.018, 3.104], [-4.012, 10.03, 3.104], [0.0, 2.006, 3.104], [0.0, 8.024, 4.398], [-4.012, 8.024, 4.398], [0.0, 0.0, 4.398], [0.0, 4.012, 4.398], [-2.007, 8.012, 5.686], [-6.019, 8.031, 5.69], [2.008, 3.988, 5.69], [-2.004, 4.013, 5.684], [2.003, 6.007, 7.224], [-2.026, 10.028, 7.231], [-2.007, 6.012, 7.258], [-6.01, 10.022, 7.282], [-4.036, 6.008, 8.777], [-0.025, 2.002, 8.801], [0.019, 6.009, 8.794], [-3.993, 10.011, 8.831], [-0.014, 8.025, 10.084], [-0.026, 4.005, 10.098], [-8.007, 8.029, 10.115], [-4.001, 7.98, 10.127], [1.994, 3.903, 11.393], [-2.041, 4.144, 11.397], [-6.012, 8.087, 11.402], [-1.981, 7.871, 11.41], [-5.387, 9.958, 12.666], [1.733, 6.058, 12.791], [-1.988, 9.968, 12.823], [-2.015, 6.047, 13.342], [0.704, 3.252, 13.871], [-4.544, 8.714, 14.366], [-6.899, 8.704, 14.81], [-4.345, 6.42, 14.831], [-1.738, 3.662, 14.842], [0.256, 5.672, 15.045], [-2.328, 8.412, 15.198], [-4.965, 10.918, 15.409], [2.657, 5.347, 16.049], [-3.986, 3.988, 16.094], [-6.622, 6.626, 16.32], [-2.088, 5.926, 16.493], [0.53, 3.188, 16.59], [-4.761, 8.492, 16.738], [0.508, 0.538, 17.612], [-2.12, 3.209, 17.618], [-4.713, 5.817, 17.676], [-0.335, 5.009, 17.999], [-5.671, 10.373, 18.056], [-2.918, 7.63, 18.099], [-3.269, 10.034, 18.807], [2.034, 4.722, 18.77], [-0.571, 7.348, 18.813], [-5.304, 8.022, 19.487], [0.055, 2.682, 19.461], [-2.592, 5.349, 19.486], [-7.676, 8.338, 20.213], [-2.299, 2.978, 20.236], [-4.968, 5.656, 20.258], [-5.458, 10.55, 20.608], [-0.099, 5.175, 20.61], [-2.77, 7.862, 20.635], [-2.835, 10.493, 21.689], [2.511, 5.13, 21.69], [-0.15, 7.79, 21.694], [-4.652, 8.678, 22.046], [0.704, 3.328, 22.074], [-1.954, 5.985, 22.074], [-7.028, 8.994, 22.815], [-1.665, 3.614, 22.849], [-4.32, 6.293, 22.811], [-5.013, 10.994, 23.513], [0.337, 5.616, 23.505], [-2.32, 8.307, 23.507], [-6.634, 6.687, 24.249], [-1.324, 1.329, 24.288], [-3.957, 3.959, 24.278], [-4.853, 8.464, 24.587], [0.502, 3.139, 24.689], [-2.142, 5.784, 24.677], [-7.497, 8.563, 25.709], [-2.11, 3.18, 25.777], [-4.76, 5.801, 25.689], [-5.645, 10.334, 26.103], [-0.306, 4.978, 26.165], [-2.968, 7.672, 26.063]]}, "structure_relaxed_in_r2scan": {"lattice_angstrom": [[4.012, 4.012, 0.0], [-8.024, 8.024, 0.0], [2.729, -4.49, 41.386]], "species": ["Pd", "Pd", "Pd", "Pd", "Pd", "Pd", "Ga", "Ga", "Ga", "Pd", "Pd", "Pd", "Pd", "Pd", "P", "P", "Pd", "In", "In", "In", "In", "P", "P", "P", "P", "Al", "Al", "Al", "Al", "P", "P", "P", "P", "In", "In", "In", "In", "P", "P", "P", "P", "Al", "Al", "Al", "Al", "P", "P", "P", "P", "In", "In", "In", "In", "P", "P", "P", "P", "Al", "Al", "Al", "Al", "P", "P", "P", "P", "In", "In", "In", "In", "P", "P", "P", "P", "Al", "Al", "Al", "Al", "P", "P", "P", "P", "Pd", "In", "In", "In", "In", "P", "Pd", "Pd", "Pd", "Pd", "Pd", "Pd", "Ga", "Ga", "Ga", "Pd", "Pd", "Pd", "Pd", "Pd", "Pd", "Ga", "Ga", "Ga", "Pd", "Pd", "Pd", "Pd", "Pd", "Pd", "Ga", "Ga", "Ga", "Pd", "Pd", "Pd", "Pd", "Pd", "Pd", "Ga", "Ga", "Ga", "Pd", "Pd", "Pd", "Pd", "Pd", "Pd", "Ga", "Ga", "Ga", "Pd", "Pd", "Pd", "Pd", "Pd", "Pd", "Ga", "Ga", "Ga"], "cartesian_positions_angstrom": [[-1.97, 2.495, -14.582], [-4.705, 5.109, -14.478], [-7.43, 7.81, -14.41], [0.084, 4.514, -14.029], [-5.45, 9.944, -13.64], [-2.575, 7.095, -13.589], [-5.028, 7.457, -13.096], [-2.241, 4.599, -13.064], [0.124, 2.247, -12.994], [-2.952, 9.595, -12.436], [0.134, 6.792, -12.46], [2.26, 4.687, -12.427], [-6.942, 8.276, -11.695], [-4.152, 5.513, -11.741], [-4.822, 10.855, -11.578], [-1.746, 7.804, -11.478], [-0.504, 4.186, -11.332], [-2.069, 2.239, -10.224], [-6.059, 6.438, -9.842], [-1.997, 5.846, -9.789], [-5.983, 9.68, -9.602], [-0.129, 2.028, -8.357], [0.107, 6.005, -8.356], [-4.037, 6.024, -8.291], [-3.937, 9.996, -8.169], [0.018, 4.01, -7.032], [0.01, 7.999, -7.023], [-0.036, 0.033, -6.989], [-3.959, 7.999, -6.926], [-1.957, 8.006, -5.674], [-6.023, 8.028, -5.702], [1.989, 4.01, -5.688], [-1.992, 4.021, -5.717], [-2.006, 6.018, -4.14], [-2.006, 10.03, -4.14], [2.006, 2.006, -4.14], [2.006, 6.018, -4.14], [0.0, 6.018, -2.588], [-4.012, 6.018, -2.588], [-4.012, 10.03, -2.588], [0.0, 2.006, -2.588], [0.0, 8.024, -1.294], [-4.012, 8.024, -1.294], [0.0, 0.0, -1.294], [0.0, 4.012, -1.294], [-2.006, 8.024, 0.0], [-6.018, 8.024, 0.0], [2.006, 4.012, 0.0], [-2.006, 4.012, 0.0], [-2.006, 6.018, 1.552], [-2.006, 10.03, 1.552], [2.006, 2.006, 1.552], [2.006, 6.018, 1.552], [0.0, 6.018, 3.104], [-4.012, 6.018, 3.104], [-4.012, 10.03, 3.104], [0.0, 2.006, 3.104], [0.0, 8.024, 4.398], [-4.012, 8.024, 4.398], [0.0, 0.0, 4.398], [0.0, 4.012, 4.398], [-2.008, 8.014, 5.69], [-6.02, 8.031, 5.694], [2.007, 3.992, 5.694], [-2.003, 4.01, 5.687], [2.005, 6.009, 7.222], [-2.024, 10.028, 7.229], [-2.005, 6.01, 7.248], [-6.01, 10.022, 7.274], [-4.03, 6.006, 8.767], [-0.023, 1.998, 8.798], [0.017, 6.009, 8.786], [-3.996, 10.01, 8.825], [-0.02, 8.024, 10.065], [-0.02, 4.005, 10.082], [-8.009, 8.023, 10.103], [-4.005, 7.98, 10.109], [1.987, 3.933, 11.395], [-2.036, 4.179, 11.374], [-6.013, 8.065, 11.386], [-1.984, 7.879, 11.399], [-5.386, 9.963, 12.646], [1.679, 6.109, 12.769], [-1.93, 9.97, 12.831], [-1.99, 6.065, 13.316], [0.766, 3.32, 13.875], [-4.565, 8.697, 14.352], [-6.911, 8.782, 14.844], [-4.276, 6.407, 14.825], [-1.703, 3.671, 14.83], [0.258, 5.706, 15.049], [-2.351, 8.481, 15.197], [-4.892, 10.925, 15.382], [2.655, 5.344, 16.037], [-3.982, 4.016, 16.043], [-6.592, 6.654, 16.35], [-2.066, 5.943, 16.495], [0.556, 3.182, 16.577], [-4.772, 8.499, 16.726], [0.481, 0.528, 17.618], [-2.139, 3.193, 17.586], [-4.715, 5.791, 17.667], [-0.362, 4.966, 18.025], [-5.686, 10.352, 18.087], [-2.966, 7.59, 18.131], [-3.278, 10.021, 18.799], [2.018, 4.718, 18.761], [-0.582, 7.324, 18.786], [-5.317, 8.013, 19.484], [0.029, 2.672, 19.438], [-2.606, 5.326, 19.5], [-7.684, 8.327, 20.231], [-2.33, 2.951, 20.221], [-4.995, 5.64, 20.258], [-5.479, 10.545, 20.63], [-0.108, 5.158, 20.636], [-2.77, 7.858, 20.641], [-2.844, 10.494, 21.702], [2.514, 5.137, 21.689], [-0.141, 7.792, 21.687], [-4.638, 8.687, 22.057], [0.729, 3.352, 22.123], [-1.941, 6.004, 22.096], [-7.021, 9.007, 22.83], [-1.651, 3.621, 22.852], [-4.321, 6.29, 22.822], [-5.017, 11.012, 23.557], [0.357, 5.636, 23.541], [-2.318, 8.303, 23.512], [-6.633, 6.684, 24.264], [-1.29, 1.359, 24.297], [-3.95, 3.996, 24.264], [-4.862, 8.46, 24.596], [0.485, 3.159, 24.744], [-2.126, 5.778, 24.706], [-7.494, 8.545, 25.741], [-2.157, 3.177, 25.801], [-4.766, 5.798, 25.718], [-5.664, 10.303, 26.13], [-0.351, 4.952, 26.251], [-2.986, 7.662, 26.048]]}}, {"contact_face": "(001)", "contact_strains_percent": [5.0, 2.4], "area_angstrom2": 96.6, "formula": "Al24Ga32In30P54Pd72", "electron_barrier_eV": 1.3, "hole_barrier_eV": 0.93, "interface_energy_J_per_m2": 0.81, "k_mesh": [6, 2, 1], "largest_force_eV_per_angstrom": 0.057, "relaxation_settled": true, "thickest_mixed_layer_angstrom": 1.6, "contact_atoms": 104, "contact_atoms_over_3.6_angstrom_from_the_semiconductors": 69, "structure_from_the_learned_potential": {"lattice_angstrom": [[4.012, 4.012, 0.0], [-12.035, 12.035, 0.0], [4.345, -2.62, 41.95]], "species": ["Ga", "Ga", "Ga", "Ga", "Pd", "Pd", "Pd", "Pd", "Pd", "Pd", "Ga", "Pd", "Ga", "Pd", "Ga", "Ga", "Pd", "Pd", "Pd", "Pd", "Pd", "P", "P", "Pd", "P", "Pd", "P", "P", "P", "In", "In", "In", "In", "In", "In", "P", "P", "P", "P", "P", "P", "Al", "Al", "Al", "Al", "Al", "Al", "P", "P", "P", "P", "P", "P", "In", "In", "In", "In", "In", "In", "P", "P", "P", "P", "P", "P", "Al", "Al", "Al", "Al", "Al", "Al", "P", "P", "P", "P", "P", "P", "In", "In", "In", "In", "In", "In", "P", "P", "P", "P", "P", "P", "Al", "Al", "Al", "Al", "Al", "Al", "P", "P", "P", "P", "P", "P", "In", "In", "In", "In", "In", "In", "P", "P", "P", "P", "P", "P", "Al", "Al", "Al", "Al", "Al", "Al", "P", "P", "P", "P", "P", "P", "In", "In", "Pd", "Pd", "Pd", "In", "In", "In", "Pd", "In", "Pd", "Pd", "Pd", "Pd", "Pd", "Ga", "Ga", "Ga", "Ga", "Pd", "Pd", "Pd", "Pd", "Pd", "Pd", "Pd", "Pd", "Ga", "Ga", "Ga", "Ga", "Pd", "Pd", "Pd", "Pd", "Pd", "Pd", "Pd", "Pd", "Ga", "Ga", "Ga", "Ga", "Pd", "Pd", "Pd", "Pd", "Pd", "Pd", "Pd", "Pd", "Ga", "Ga", "Ga", "Ga", "Pd", "Pd", "Pd", "Pd", "Pd", "Pd", "Pd", "Pd", "Ga", "Ga", "Ga", "Ga", "Pd", "Pd", "Pd", "Pd", "Pd", "Pd", "Pd", "Pd", "Ga", "Ga", "Ga", "Ga", "Pd", "Pd", "Pd", "Pd", "Pd", "Pd", "Pd", "Pd"], "cartesian_positions_angstrom": [[-7.549, 9.199, -15.255], [-1.429, 3.247, -15.118], [-10.596, 12.152, -15.186], [-4.426, 6.208, -15.055], [-8.684, 13.844, -14.999], [0.274, 5.093, -14.752], [-5.816, 11.145, -14.84], [-2.65, 7.953, -14.687], [-5.708, 8.239, -13.914], [-8.591, 11.086, -13.98], [2.211, 3.767, -13.948], [0.49, 1.893, -13.701], [-3.898, 9.99, -13.628], [-2.356, 5.154, -13.555], [-6.514, 13.464, -13.594], [-0.542, 7.159, -13.356], [-2.175, 2.437, -12.863], [-5.464, 5.732, -12.806], [-8.255, 8.32, -12.742], [-8.583, 14.324, -12.19], [-3.758, 8.036, -12.024], [-7.945, 12.058, -12.012], [-0.518, 0.628, -11.909], [-10.273, 12.04, -11.733], [-1.224, 4.169, -11.587], [1.099, 4.001, -11.668], [-6.135, 8.048, -11.567], [-1.571, 7.877, -11.314], [-5.922, 12.034, -11.168], [-2.042, 2.089, -9.97], [-2.004, 10.048, -9.923], [1.901, 2.016, -9.902], [-2.005, 5.843, -9.803], [-6.002, 9.907, -9.8], [-10.112, 10.22, -9.813], [-4.03, 6.018, -8.298], [0.038, 6.025, -8.275], [-3.968, 10.007, -8.288], [-8.051, 10.043, -8.291], [-0.065, 2.015, -8.291], [-8.112, 14.062, -8.273], [-4.019, 12.042, -7.009], [0.009, 8.026, -6.99], [0.02, 4.011, -6.996], [-3.981, 8.016, -6.988], [-8.026, 12.05, -6.996], [3.985, 4.021, -6.992], [-6.016, 12.033, -5.697], [-10.04, 12.034, -5.699], [-1.989, 8.019, -5.685], [-6.01, 8.022, -5.71], [2.001, 4.012, -5.675], [-1.993, 4.02, -5.697], [-6.018, 10.03, -4.14], [-6.018, 14.041, -4.14], [-2.006, 6.018, -4.14], [-2.006, 10.03, -4.14], [-10.03, 14.041, -4.14], [2.006, 6.018, -4.14], [-4.012, 10.03, -2.588], [-8.024, 10.03, -2.588], [0.0, 6.018, -2.588], [-4.012, 6.018, -2.588], [-8.024, 14.041, -2.588], [0.0, 2.006, -2.588], [-4.012, 12.035, -1.294], [-8.024, 12.035, -1.294], [0.0, 8.024, -1.294], [-4.012, 8.024, -1.294], [0.0, 0.0, -1.294], [0.0, 4.012, -1.294], [-6.018, 12.035, 0.0], [-10.03, 12.035, 0.0], [-2.006, 8.024, 0.0], [-6.018, 8.024, 0.0], [2.006, 4.012, 0.0], [-2.006, 4.012, 0.0], [-6.018, 10.03, 1.552], [-6.018, 14.041, 1.552], [-2.006, 6.018, 1.552], [-2.006, 10.03, 1.552], [-10.03, 14.041, 1.552], [2.006, 6.018, 1.552], [-4.012, 10.03, 3.104], [-8.024, 10.03, 3.104], [0.0, 6.018, 3.104], [-4.012, 6.018, 3.104], [-8.024, 14.041, 3.104], [0.0, 2.006, 3.104], [-4.012, 12.035, 4.398], [-8.024, 12.035, 4.398], [0.0, 8.024, 4.398], [-4.012, 8.024, 4.398], [0.0, 0.0, 4.398], [0.0, 4.012, 4.398], [-6.013, 12.031, 5.668], [-10.033, 12.041, 5.691], [-2.005, 7.993, 5.696], [-6.02, 7.99, 5.684], [2.005, 4.048, 5.703], [-2.004, 4.004, 5.716], [-5.974, 10.019, 7.202], [-10.021, 14.066, 7.226], [-6.037, 14.027, 7.229], [-2.032, 9.996, 7.252], [-2.022, 6.005, 7.286], [1.995, 6.034, 7.309], [-7.997, 10.03, 8.7], [-8.034, 14.027, 8.799], [0.046, 2.005, 8.827], [-4.053, 5.994, 8.817], [-4.028, 9.943, 8.815], [-0.023, 6.043, 8.877], [-7.986, 8.032, 9.971], [-8.073, 11.977, 10.06], [0.018, 4.003, 10.124], [-11.909, 12.016, 10.117], [-0.155, 8.068, 10.199], [-4.1, 7.932, 10.207], [-5.999, 12.05, 11.157], [-2.073, 4.237, 11.41], [2.152, 4.183, 11.43], [-9.955, 11.822, 11.513], [-6.187, 7.788, 11.509], [-2.157, 8.114, 11.608], [-5.272, 9.998, 12.407], [-9.319, 14.1, 12.625], [0.021, 3.95, 12.646], [-1.841, 6.107, 12.762], [-2.571, 10.001, 12.932], [-5.588, 13.498, 13.174], [0.748, 6.783, 13.192], [-0.473, 1.382, 13.443], [-10.062, 12.001, 14.056], [-4.129, 5.9, 14.071], [-6.952, 8.832, 14.11], [-1.973, 7.945, 14.74], [-7.844, 13.862, 14.842], [-4.941, 11.017, 14.822], [1.228, 4.842, 15.009], [-7.425, 11.381, 15.288], [-1.268, 5.397, 15.381], [-4.385, 8.624, 15.378], [1.738, 2.379, 15.544], [-3.193, 3.662, 15.758], [-6.185, 6.625, 15.755], [-9.175, 9.65, 15.81], [-0.127, 0.544, 15.949], [-3.336, 6.447, 16.718], [-0.374, 3.378, 16.77], [-9.372, 12.391, 16.814], [-6.39, 9.437, 16.785], [-1.172, 8.635, 17.084], [-7.142, 14.609, 17.178], [-4.14, 11.676, 17.122], [1.88, 5.679, 17.235], [-6.679, 12.118, 17.78], [2.345, 3.107, 17.905], [-0.658, 6.099, 17.795], [-3.666, 9.144, 17.79], [-8.686, 10.128, 18.536], [0.336, 1.116, 18.625], [-2.668, 4.1, 18.495], [-5.647, 7.116, 18.467], [-6.184, 9.629, 19.251], [-9.199, 12.643, 19.289], [-0.166, 3.598, 19.268], [-3.163, 6.588, 19.219], [-4.378, 11.424, 19.551], [-7.397, 14.44, 19.624], [1.628, 5.392, 19.659], [-1.366, 8.39, 19.538], [-7.209, 11.62, 20.574], [1.821, 2.592, 20.644], [-1.178, 5.584, 20.56], [-4.184, 8.588, 20.514], [-9.397, 9.417, 20.855], [-0.373, 0.385, 20.954], [-3.373, 3.406, 20.856], [-6.378, 6.399, 20.783], [-6.909, 8.886, 21.57], [-9.912, 11.922, 21.638], [-0.875, 2.891, 21.642], [-3.899, 5.872, 21.543], [-4.914, 10.892, 22.236], [-7.916, 13.942, 22.347], [1.14, 4.884, 22.389], [-1.884, 7.862, 22.269], [-7.389, 11.474, 23.075], [1.643, 2.434, 23.131], [-1.341, 5.369, 23.044], [-4.405, 8.366, 22.971], [-9.226, 9.612, 23.32], [-0.178, 0.598, 23.436], [-3.18, 3.552, 23.334], [-6.205, 6.554, 23.25], [-6.36, 9.466, 24.272], [-9.392, 12.47, 24.366], [-0.367, 3.396, 24.41], [-3.371, 6.351, 24.248], [-4.166, 11.625, 24.526], [-7.186, 14.652, 24.695], [1.84, 5.607, 24.761], [-1.16, 8.57, 24.616], [-6.674, 12.188, 25.496], [2.336, 3.108, 25.526], [-0.662, 6.109, 25.415], [-3.627, 9.062, 25.262], [-8.63, 10.185, 25.969], [0.369, 1.13, 26.175], [-2.682, 4.061, 26.063], [-5.663, 7.138, 25.907]]}, "structure_relaxed_in_r2scan": {"lattice_angstrom": [[4.012, 4.012, 0.0], [-12.035, 12.035, 0.0], [4.33, -2.627, 41.99]], "species": ["Ga", "Ga", "Ga", "Ga", "Pd", "Pd", "Pd", "Pd", "Pd", "Pd", "Ga", "Pd", "Ga", "Pd", "Ga", "Ga", "Pd", "Pd", "Pd", "Pd", "Pd", "P", "P", "Pd", "P", "Pd", "P", "P", "P", "In", "In", "In", "In", "In", "In", "P", "P", "P", "P", "P", "P", "Al", "Al", "Al", "Al", "Al", "Al", "P", "P", "P", "P", "P", "P", "In", "In", "In", "In", "In", "In", "P", "P", "P", "P", "P", "P", "Al", "Al", "Al", "Al", "Al", "Al", "P", "P", "P", "P", "P", "P", "In", "In", "In", "In", "In", "In", "P", "P", "P", "P", "P", "P", "Al", "Al", "Al", "Al", "Al", "Al", "P", "P", "P", "P", "P", "P", "In", "In", "In", "In", "In", "In", "P", "P", "P", "P", "P", "P", "Al", "Al", "Al", "Al", "Al", "Al", "P", "P", "P", "P", "P", "P", "In", "In", "Pd", "Pd", "Pd", "In", "In", "In", "Pd", "In", "Pd", "Pd", "Pd", "Pd", "Pd", "Ga", "Ga", "Ga", "Ga", "Pd", "Pd", "Pd", "Pd", "Pd", "Pd", "Pd", "Pd", "Ga", "Ga", "Ga", "Ga", "Pd", "Pd", "Pd", "Pd", "Pd", "Pd", "Pd", "Pd", "Ga", "Ga", "Ga", "Ga", "Pd", "Pd", "Pd", "Pd", "Pd", "Pd", "Pd", "Pd", "Ga", "Ga", "Ga", "Ga", "Pd", "Pd", "Pd", "Pd", "Pd", "Pd", "Pd", "Pd", "Ga", "Ga", "Ga", "Ga", "Pd", "Pd", "Pd", "Pd", "Pd", "Pd", "Pd", "Pd", "Ga", "Ga", "Ga", "Ga", "Pd", "Pd", "Pd", "Pd", "Pd", "Pd", "Pd", "Pd"], "cartesian_positions_angstrom": [[-7.584, 9.245, -15.284], [-1.392, 3.309, -15.124], [-10.561, 12.177, -15.264], [-4.39, 6.252, -15.011], [-8.678, 13.894, -15.034], [0.305, 5.162, -14.836], [-5.81, 11.158, -14.93], [-2.569, 7.979, -14.71], [-5.779, 8.297, -13.923], [-8.618, 11.136, -13.99], [2.194, 3.808, -13.96], [0.558, 1.88, -13.708], [-3.931, 9.97, -13.712], [-2.32, 5.151, -13.557], [-6.518, 13.373, -13.667], [-0.474, 7.177, -13.366], [-2.118, 2.419, -12.898], [-5.563, 5.81, -12.785], [-8.318, 8.32, -12.753], [-8.505, 14.282, -12.242], [-3.756, 7.948, -12.119], [-8.036, 12.001, -11.942], [-0.54, 0.573, -11.957], [-10.308, 12.062, -11.674], [-1.223, 4.112, -11.488], [1.134, 4.063, -11.585], [-6.178, 8.056, -11.57], [-1.578, 7.883, -11.381], [-6.004, 12.01, -11.166], [-2.026, 2.094, -9.935], [-1.983, 10.043, -9.923], [1.896, 2.048, -9.89], [-2.006, 5.873, -9.832], [-5.994, 9.873, -9.787], [-10.094, 10.2, -9.795], [-4.014, 6.012, -8.31], [0.023, 6.032, -8.285], [-3.957, 9.996, -8.297], [-8.038, 10.019, -8.277], [-0.066, 2.0, -8.274], [-8.114, 14.062, -8.276], [-4.017, 12.023, -6.999], [0.006, 8.023, -6.988], [0.008, 4.016, -6.998], [-3.981, 8.008, -6.989], [-8.027, 12.04, -6.997], [3.983, 4.014, -6.974], [-6.02, 12.032, -5.698], [-10.037, 12.032, -5.696], [-1.993, 8.02, -5.686], [-6.008, 8.021, -5.708], [1.99, 4.011, -5.676], [-1.999, 4.022, -5.696], [-6.018, 10.03, -4.14], [-6.018, 14.041, -4.14], [-2.006, 6.018, -4.14], [-2.006, 10.03, -4.14], [-10.03, 14.041, -4.14], [2.006, 6.018, -4.14], [-4.012, 10.03, -2.588], [-8.024, 10.03, -2.588], [0.0, 6.018, -2.588], [-4.012, 6.018, -2.588], [-8.024, 14.041, -2.588], [0.0, 2.006, -2.588], [-4.012, 12.035, -1.294], [-8.024, 12.035, -1.294], [0.0, 8.024, -1.294], [-4.012, 8.024, -1.294], [0.0, 0.0, -1.294], [0.0, 4.012, -1.294], [-6.018, 12.035, 0.0], [-10.03, 12.035, 0.0], [-2.006, 8.024, 0.0], [-6.018, 8.024, 0.0], [2.006, 4.012, 0.0], [-2.006, 4.012, 0.0], [-6.018, 10.03, 1.552], [-6.018, 14.041, 1.552], [-2.006, 6.018, 1.552], [-2.006, 10.03, 1.552], [-10.03, 14.041, 1.552], [2.006, 6.018, 1.552], [-4.012, 10.03, 3.104], [-8.024, 10.03, 3.104], [0.0, 6.018, 3.104], [-4.012, 6.018, 3.104], [-8.024, 14.041, 3.104], [0.0, 2.006, 3.104], [-4.012, 12.035, 4.398], [-8.024, 12.035, 4.398], [0.0, 8.024, 4.398], [-4.012, 8.024, 4.398], [0.0, 0.0, 4.398], [0.0, 4.012, 4.398], [-6.012, 12.029, 5.671], [-10.03, 12.04, 5.69], [-2.003, 7.997, 5.695], [-6.018, 7.989, 5.685], [2.005, 4.049, 5.701], [-2.002, 3.999, 5.708], [-5.966, 10.013, 7.195], [-10.006, 14.066, 7.215], [-6.014, 14.026, 7.218], [-2.018, 9.994, 7.248], [-1.997, 5.999, 7.265], [2.003, 6.032, 7.303], [-7.979, 10.021, 8.702], [-8.014, 14.031, 8.777], [0.056, 2.006, 8.809], [-4.021, 5.979, 8.793], [-4.017, 9.934, 8.805], [-0.015, 6.04, 8.869], [-7.968, 8.015, 9.959], [-8.042, 11.985, 10.032], [0.023, 4.001, 10.092], [-11.88, 12.018, 10.078], [-0.135, 8.063, 10.173], [-4.071, 7.912, 10.165], [-5.975, 12.042, 11.154], [-2.077, 4.159, 11.418], [2.184, 4.173, 11.397], [-9.93, 11.818, 11.463], [-6.123, 7.753, 11.43], [-2.137, 8.125, 11.583], [-5.352, 9.968, 12.451], [-9.313, 14.084, 12.604], [0.038, 3.954, 12.577], [-1.892, 6.095, 12.719], [-2.569, 10.012, 12.941], [-5.641, 13.523, 13.168], [0.705, 6.754, 13.21], [-0.46, 1.349, 13.41], [-10.092, 12.035, 14.05], [-4.139, 5.897, 14.127], [-7.02, 8.915, 14.202], [-2.038, 7.943, 14.714], [-7.883, 13.872, 14.849], [-4.941, 11.002, 14.837], [1.228, 4.79, 14.968], [-7.431, 11.404, 15.374], [-1.249, 5.409, 15.466], [-4.427, 8.634, 15.462], [1.718, 2.346, 15.587], [-3.172, 3.651, 15.746], [-6.185, 6.66, 15.767], [-9.222, 9.669, 15.806], [-0.135, 0.559, 15.932], [-3.335, 6.46, 16.75], [-0.34, 3.393, 16.816], [-9.37, 12.403, 16.86], [-6.402, 9.494, 16.855], [-1.178, 8.648, 17.063], [-7.148, 14.625, 17.19], [-4.158, 11.724, 17.128], [1.895, 5.665, 17.219], [-6.684, 12.151, 17.835], [2.362, 3.118, 17.919], [-0.636, 6.134, 17.819], [-3.657, 9.171, 17.815], [-8.686, 10.15, 18.56], [0.345, 1.136, 18.622], [-2.651, 4.13, 18.499], [-5.628, 7.162, 18.478], [-6.189, 9.66, 19.316], [-9.188, 12.664, 19.335], [-0.161, 3.602, 19.318], [-3.162, 6.604, 19.271], [-4.374, 11.436, 19.547], [-7.387, 14.464, 19.635], [1.629, 5.407, 19.648], [-1.383, 8.411, 19.512], [-7.226, 11.62, 20.628], [1.815, 2.596, 20.673], [-1.19, 5.564, 20.59], [-4.199, 8.601, 20.564], [-9.416, 9.404, 20.862], [-0.393, 0.384, 20.944], [-3.409, 3.394, 20.836], [-6.393, 6.394, 20.759], [-6.936, 8.857, 21.592], [-9.929, 11.913, 21.663], [-0.9, 2.882, 21.663], [-3.942, 5.843, 21.55], [-4.95, 10.884, 22.259], [-7.949, 13.942, 22.37], [1.116, 4.873, 22.408], [-1.914, 7.814, 22.262], [-7.432, 11.48, 23.125], [1.607, 2.446, 23.167], [-1.346, 5.342, 23.088], [-4.454, 8.325, 23.003], [-9.245, 9.61, 23.333], [-0.19, 0.63, 23.429], [-3.189, 3.547, 23.322], [-6.246, 6.517, 23.228], [-6.39, 9.471, 24.28], [-9.409, 12.508, 24.415], [-0.368, 3.42, 24.486], [-3.367, 6.35, 24.272], [-4.172, 11.625, 24.521], [-7.192, 14.692, 24.657], [1.843, 5.63, 24.759], [-1.171, 8.575, 24.563], [-6.675, 12.236, 25.517], [2.35, 3.155, 25.546], [-0.64, 6.14, 25.439], [-3.658, 9.07, 25.271], [-8.625, 10.224, 26.016], [0.386, 1.18, 26.201], [-2.68, 4.093, 26.074], [-5.693, 7.136, 25.907]]}}], "notes_on_the_results": {"notes": ["in 2 of its 3 cells the two crystals have mixed, so the interface isn't abrupt: the barrier there is that of the mixed layer found, and not of the contact's own crystal and face, and the interface energy includes the heat of that reaction, as far as this thin cell and short search let it go", "the search could add or remove atoms at the chemical potentials given, as if from a reservoir, and the interface energy includes what that gained; had the two crystals been their only source, with pure elements left over or the alloy's proportions shifted, the same cells would give 1.13 J/m², or less if those elements reacted in turn", "along (001) this ordered alloy is a stack of pure planes, and the search tried only three of each face's four endings, so which parent compound's layer meets the contact, and a surplus of up to a plane, may come from that limit or from only a slight preference"]}, "run_times": ["structure search with the learned potential PET-MAD, 3 runs (114 to 212 atoms): 756 to 1,070 s each on 16 vCPUs (AMD EPYC).", "r²SCAN relaxation in our DFT code, 3 runs (114 to 212 atoms): 83 to 630 s each on 16 vCPUs (AMD EPYC, Intel Xeon).", "r²SCAN single point in our DFT code (114 atoms): 987 s on 16 vCPUs (Intel Xeon).", "r²SCAN single point in our DFT code (141 atoms): 170 s on 16 vCPUs (Intel Xeon).", "r²SCAN single point in our DFT code (212 atoms): 235 s on 60 vCPUs (AMD EPYC)."]}